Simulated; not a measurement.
{"formula": "WB4", "space_group": "P6_3/mmc", "property": "relaxed structure and formation energy", "method": {"name": "r²SCAN", "program": "our DFT code", "known_error": "On alloys and other crystals with few anions or none in our tests, it missed measured formation enthalpies by 0.05 eV per atom and volumes by 1.5% on average. Its competing phases and elements may have used one too. Put on one zero, their energies agreed within 0.13 meV per atom in nine of ten, but about one magnetic run in fifty ended in another state."}, "notes": ["A learned potential took the relaxation's first steps, and DFT finished it. No distortion of lower symmetry was looked for, except any that an order of spins or orbitals brings, so the crystal may be unstable against one.", "The values with spin–orbit coupling rest on a further run, with no atom moved. All the others leave it out. In our tests on six compounds, our DFT code and VASP differed by 0.01 eV per atom on average in the coupling's effect on the formation energy.", "The hull is built from a list of measured and predicted phases of these elements, in the same method. Most of those were relaxed by a learned potential and then loosely by DFT, which in a few left the potential's cell as it was.", "In our tests the cohesive energies of 22 transition metals missed by 0.4 eV per atom on average, and a compound carries its elements' errors in proportion.", "The states at the Fermi level are averaged over about 0.1 eV.", "A label such as B1 counts that element's sites, in the structure's order.", "The formation energy is relative to bcc W and α-rhombohedral B."], "values": {"formation_energy_eV_per_atom": -0.242, "energy_above_hull_meV_per_atom": 8, "cohesive_energy_eV_per_atom": 6.79, "band_gap_eV": 0.0, "states_at_fermi_level_per_eV_per_atom": 0.09, "unenhanced_sommerfeld_coefficient_mJ_per_K2_per_mol_of_atoms": 0.21, "density_g_per_cm3": 9.13, "volume_Å3_per_atom": 8.26, "magnetic_order": "none", "formation_energy_with_spin_orbit_eV_per_atom": -0.231, "band_gap_with_spin_orbit_eV": 0.0, "states_at_fermi_level_with_spin_orbit_per_eV_per_atom": 0.09, "dimensions_of_bonding": 3, "is_polar": false, "nearest_neighbours_Å": {"B–B": 1.72, "W–B": 2.24}, "neighbours": {"W": "8 B (2 at 2.24 and 6 at 2.28 Å) and 6 W at 2.95 Å", "B1": "7 B (1 at 1.72, 3 at 1.85 and 3 at 1.98 Å) and 1 W at 2.24 Å", "B2": "4 B (1 at 1.72 and 3 at 1.85 Å) and 3 W at 2.28 Å"}, "lowest_mixture_of_other_formulas": [{"formula": "WB3", "space_group": "R-3m", "share_of_atoms": 0.8, "formation_energy_eV_per_atom": -0.312, "structure_is_by_analogy": true}, {"formula": "B", "share_of_atoms": 0.2}], "energy_above_that_mixture_meV_per_atom": 8}, "structure": {"cell": {"a": 2.951, "c": 10.953}, "sites": [["W", "2c", "1/3", "2/3", 0.25], ["B", "4f", "1/3", "2/3", 0.0458], ["B", "4f", "1/3", "2/3", 0.6112]], "relaxed_in": "r²SCAN", "before_relaxation": {"source": "a calculated one from the Open Quantum Materials Database", "space_group": "P6_3/mmc", "cell": {"a": 2.951, "c": 10.999}, "sites": [["W", "2c", "1/3", "2/3", 0.25], ["B", "4f", "1/3", "2/3", 0.0454], ["B", "4f", "1/3", "2/3", 0.6109]]}}, "notes_on_the_results": {"notes": ["Learned potentials relaxed some other structures of this formula and put them higher, and DFT didn't calculate them, so one may still be lower. Of those with another symmetry than this one, the nearest are in space groups Immm and P4/mbm, and are estimated to lie about 100 and 760 meV per atom higher.", "The relaxed crystal is itself among the listed phases, one from OQMD.", "No moments survive from a start with parallel spins.", "Its electrons could fill whole bands, but these overlap the next by at least 0.90 eV."]}, "run_times": {"relaxation_and_ground_state": ["The learned potential PET-MAD, first guess at the structure, which DFT may not use (10 atoms): 15 s on 4 vCPUs (AMD EPYC).", "Our DFT code, r²SCAN single point, 4 runs (10 atoms): from 5 s (192 k-points, spin-polarised) to 10 s (576 k-points, spin-polarised, light settings) on 4 vCPUs (AMD EPYC), summing to 26 s.", "Our DFT code, r²SCAN relaxation (10 atoms, 676 k-points, 7 steps): 12 s on 4 vCPUs (AMD EPYC).", "Our DFT code, r²SCAN single point with band energies (10 atoms, 676 k-points, bands at 216 k-points): 8 s on 4 vCPUs (AMD EPYC).", "Our DFT code, r²SCAN single point with density of states (10 atoms, 300 k-points, 2,400-point k-mesh for the density of states): 8 s on 4 vCPUs (AMD EPYC).", "Our DFT code, r²SCAN+SOC single point with density of states (10 atoms, 300 k-points, 2,400-point k-mesh for the density of states): 7 s on 16 vCPUs (AMD EPYC).", "Together these used 6.5 vCPU-minutes."]}}